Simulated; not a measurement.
{"formula": "Sc2TeS2", "space_group": "Immm", "property": "shifts of the vibrations at Γ with pressure", "method": {"name": "harmonic modes at Γ, from force constants by displacements in r²SCAN+rVV10, in cells with 2% less and more volume, with the shape and atoms relaxed", "program": "The DFT code, with our own scripts for the modes and their slopes", "known_error": "In our tests on 14 insulators without moments, half of 62 measured slopes, all under 10 cm⁻¹ per GPa, were met within 0.4, and nine in ten within 1.1."}, "notes": ["A Grüneisen parameter is −d ln ν/d ln V, and a slope is that times the frequency over the bulk modulus, both at zero pressure and 0 K.", "In our tests, two codes' Grüneisen parameters differed by up to 0.15 for lines above 170 cm⁻¹, and mostly by up to 0.4 for those from 90 to 150, and none under 90 was compared. For a line near 90 cm⁻¹ that pressure softens fast, they were −5.9 and −4.4.", "Polar modes are taken at their transverse frequencies.", "The values leave out spin–orbit coupling.", "The remaining notes are on the crystal's structure and ground state.", "Without spin–orbit coupling, a narrow gap in r²SCAN+rVV10 of a compound of Sb, Te, Hg or Tl can be too wide as well as too narrow."], "values": {"highest_mode_slope_cm-1_per_GPa": 8.3, "highest_mode_gruneisen_parameter": 1.34, "least_gruneisen_parameter_of_modes_from_50_cm-1": -0.4, "modes": [{"frequency_cm-1": 54, "symmetry": "B2u", "allowed_in": "infrared", "gruneisen_parameter": -0.4, "slope_cm-1_per_GPa": -0.4, "kinetic_energy_and_motion": "Te 55%, Sc 29%, S 16%"}, {"frequency_cm-1": 138, "symmetry": "B3u", "allowed_in": "infrared", "gruneisen_parameter": 2.5, "slope_cm-1_per_GPa": 6.3, "kinetic_energy_and_motion": "Te 55%, Sc 26%, S 20%"}, {"frequency_cm-1": 146, "symmetry": "B2g", "allowed_in": "Raman", "gruneisen_parameter": 1.6, "slope_cm-1_per_GPa": 4.2, "kinetic_energy_and_motion": "Sc 79%, S 21%"}, {"frequency_cm-1": 153, "symmetry": "B3g", "allowed_in": "Raman", "gruneisen_parameter": 1.3, "slope_cm-1_per_GPa": 3.7, "kinetic_energy_and_motion": "Sc 88%"}, {"frequency_cm-1": 184, "symmetry": "Ag", "allowed_in": "Raman", "gruneisen_parameter": 0.33, "slope_cm-1_per_GPa": 1.1, "kinetic_energy_and_motion": "S 65%, Sc 35%"}, {"frequency_cm-1": 185, "symmetry": "B1u", "allowed_in": "infrared", "gruneisen_parameter": 1.79, "slope_cm-1_per_GPa": 6.1, "kinetic_energy_and_motion": "Te 54%, Sc 31%"}, {"frequency_cm-1": 237, "symmetry": "B3u", "allowed_in": "infrared", "gruneisen_parameter": 0.91, "slope_cm-1_per_GPa": 4.0, "kinetic_energy_and_motion": "S 57%, Sc 42%; stretches Sc–S"}, {"frequency_cm-1": 252, "symmetry": "B2g", "allowed_in": "Raman", "gruneisen_parameter": 0.65, "slope_cm-1_per_GPa": 3.0, "kinetic_energy_and_motion": "S 79%, Sc 21%; stretches Sc–S"}, {"frequency_cm-1": 260, "symmetry": "B1u", "allowed_in": "infrared", "gruneisen_parameter": 0.62, "slope_cm-1_per_GPa": 3.0, "kinetic_energy_and_motion": "S 63%, Sc 37%; stretches Sc–S"}, {"frequency_cm-1": 287, "symmetry": "Ag", "allowed_in": "Raman", "gruneisen_parameter": 0.89, "slope_cm-1_per_GPa": 4.7, "kinetic_energy_and_motion": "Sc 65%, S 35%; stretches Sc–S"}, {"frequency_cm-1": 293, "symmetry": "B2u", "allowed_in": "infrared", "gruneisen_parameter": 2.04, "slope_cm-1_per_GPa": 11.0, "kinetic_energy_and_motion": "S 61%, Sc 39%; stretches Sc–S"}, {"frequency_cm-1": 338, "symmetry": "B3g", "allowed_in": "Raman", "gruneisen_parameter": 1.34, "slope_cm-1_per_GPa": 8.3, "kinetic_energy_and_motion": "S 88%; stretches Sc–S"}], "bulk_modulus_GPa": 54, "percent_change_of_axes_for_1_percent_of_volume": {"a": 0.3, "b": 0.19, "c": 0.51}}, "structure": {"cell": {"a": 3.9, "b": 5.079, "c": 12.531}, "sites": [["Sc", "4i", 0, 0, 0.1707], ["Te", "2b", 0, 0.5, 0.5], ["S", "4j", 0.5, 0, 0.3044]], "relaxed_in": "r²SCAN+rVV10", "starting_structure": "a calculated one, made by putting other elements into a structure from the Materials Project or the Crystallography Open Database and relaxing it with the learned potential PET-OMat"}, "ground_state": {"method": "r²SCAN+rVV10", "program": "dft", "energy_above_hull_meV_per_atom": 25, "magnetic_order": "none"}, "notes_on_the_results": {"notes": ["A separate calculation of its harmonic spectrum, by frozen waves, found no imaginary mode at its own wavevectors."]}, "run_times": {"this_property": ["r²SCAN+rVV10 relaxation in a fixed cell, 6 runs (5 atoms, 320 k-points): from 6 s to 8 s (both of those: 3 steps) on 16 vCPUs (AMD EPYC), summing to 42 s.", "r²SCAN+rVV10 finite-difference Γ-point phonons with their ground state, 3 runs (5 atoms, 144 k-points): 12 to 20 s each on 16 vCPUs (AMD EPYC), summing to 51 s.", "Together these used 25 vCPU-minutes."]}}